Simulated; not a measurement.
{"formula": "Ba2Sb2Te", "space_group": "I4/mmm", "property": "Mössbauer parameters", "of": {"nucleus": "121Sb"}, "method": {"name": "r²SCAN+rVV10", "program": "dft", "known_error": "These runs use's own PAW data, which differ from the ground state's."}, "notes": ["The parameters are for atoms at rest. Velocities are for the γ ray of 37.13 keV. The coupling is eQVzz, for the ground level's tabulated quadrupole moment Q of −543 mb (Stone, IAEA, INDC(NDS)-0833, 2021).", "Spin–orbit coupling is left out, which can move the gradients at and beside Sb and Te. In our tests it moved some heavy elements' by next to nothing, and Bi's in Bi₂Se₃ by over half."], "values": {"sites": {"Sb": {"isomer_shift_mm_per_s": -1.22, "quadrupole_coupling_mm_per_s": 23.31, "Vzz_1e21_V_per_m2": -53.2, "asymmetry": 0, "Vzz_axis": "along c"}}}, "structure": {"cell": {"a": 4.397, "c": 18.845}, "sites": [["Ba", "4e", 0, 0, 0.3986], ["Sb", "4d", 0, 0.5, 0.25], ["Te", "2a", 0, 0, 0]], "relaxed_in": "r²SCAN+rVV10", "starting_structure": "a calculated one from the Alexandria database"}, "ground_state": {"method": "r²SCAN+rVV10", "program": "dft", "energy_above_hull_meV_per_atom": 64, "magnetic_order": "none"}, "notes_on_the_results": {"notes": ["By Löwdin's projections in the DFT code, Sb's valence shell holds 1.65 s and 3.42 p electrons, of which the p orbital along the axis of Vzz holds 1.48 electrons, and the two across it 0.97 each on average. These counts move charge from anions to cations, so they compare only between sites with like neighbours, and to about 0.03 electron. In our tests such counts followed large changes of a gradient, but not always those of about 10%. In a few test crystals an s electron was worth about −19 mm/s of shift, and a p electron +1.", "The isomer shift is against InSb, from the density at the nucleus by a straight line that is fitted to the measured shifts of 16 sites. How well it ranks similar crystals hasn't been tested."]}, "run_times": {"this_property": ["r²SCAN+rVV10 single point with electric field gradients (5 atoms, 2,352 k-points): 47 s on 4 vCPUs (Intel Xeon).", "r²SCAN+rVV10 single point with electric field gradients on a coarser k-mesh as a check (5 atoms, 1,125 k-points): 12 s on 4 vCPUs (Intel Xeon).", "r²SCAN+rVV10 single point (5 atoms, 512 k-points): 15 s on 4 vCPUs (AMD EPYC).", "Together these used 4.9 vCPU-minutes."]}}